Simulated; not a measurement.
{"formula": "ZnGa2Se4", "space_group": "P-42m", "property": "relaxed structure and formation energy", "method": {"name": "r²SCAN", "program": "dft", "known_error": "On compounds other than oxides and halides in our tests, it missed measured formation enthalpies by 0.06 eV per atom and volumes by 1.6% on average. Its competing phases and elements may have used any of our builds. Put on one zero, their energies agreed within 0.13 meV per atom in nine of ten, but about one magnetic run in fifty ended in another state."}, "notes": ["A learned potential took the relaxation's first steps, and DFT finished it. No distortion of lower symmetry was looked for, except any that an order of spins or orbitals brings, so the crystal may be unstable against one.", "The hull is built from a list of measured and predicted phases of these elements, in the same method. Most of those were relaxed by a learned potential and then loosely by DFT, which in a few left the potential's cell as it was.", "The formation energy is relative to hcp Zn, α-Ga and trigonal Se.", "The gap in r²SCAN is typically 20 to 30% too narrow, by our tests."], "structure": {"cell": {"a": 5.463, "c": 5.635}, "sites": [["Zn", "1a", 0, 0, 0], ["Ga", "2f", 0.5, 0, 0.5], ["Se", "4n", 0.2659, 0.2659, 0.2394]], "relaxed_in": "r²SCAN", "before_relaxation": {"source": "a calculated one from the Alexandria database", "space_group": "P-42m", "cell": {"a": 5.525, "c": 5.683}, "sites": [["Zn", "1a", 0, 0, 0], ["Ga", "2f", 0.5, 0, 0.5], ["Se", "4n", 0.2676, 0.2676, 0.2373]]}}, "values": {"formation_energy_eV_per_atom": -0.763, "energy_above_hull_meV_per_atom": 9, "cohesive_energy_eV_per_atom": 3.23, "band_gap_eV": 1.68, "gap_is_direct": true, "least_direct_gap_eV": 1.68, "density_g_per_cm3": 5.14, "volume_Å3_per_atom": 24.03, "magnetic_order": "none", "dimensions_of_bonding": 3, "is_polar": false, "nearest_neighbours_Å": {"Ga–Se": 2.43, "Zn–Se": 2.46}, "neighbours": {"Zn": "4 Se at 2.46 Å [ZnSe₄ tetrahedron]", "Ga": "4 Se at 2.43 Å [GaSe₄ tetrahedron, angles 106 to 116°]", "Se": "2 Ga at 2.43 Å and 1 Zn at 2.46 Å"}, "shortest_distances_of_other_pairs_Å": {"Ga–Ga": 3.86, "Zn–Ga": 3.92}, "lowest_mixture_of_other_formulas": [{"formula": "Ga2Se3", "space_group": "Cc", "share_of_atoms": 0.714, "formation_energy_eV_per_atom": -0.704, "structure_is_from": "the Materials Project"}, {"formula": "ZnSe", "space_group": "F-43m", "share_of_atoms": 0.286, "formation_energy_eV_per_atom": -0.851, "structure_is_from": "the Materials Project"}], "energy_above_that_mixture_meV_per_atom": -18}, "measured": ["Measured on ZnGa2Se4 (phase not stated): band gap 2.2 eV (298 K, approximate value).", "Measured on ZnGa2Se4 (defective stannite, I-42m): band gap 2.44 eV (single crystal, 0 K, temperature-dependent optical absorption).", "Measured on ZnGa2Se4 (phase not stated): band gap 2.2 eV (298 K, approximate).", "Measured on ZnGa2Se4 (defective stannite, I-42m): band gap 2.32 eV (single crystal, 298 K, optical absorption).", "Measured on ZnGa2Se4 (defect chalcopyrite, I-4): density 5.21 g/cm³ (structure uncertain).", "Measured on ZnGa2Se4 (defect chalcopyrite (uncertain)): density 5.21 g/cm³."], "notes_on_the_results": {"notes": ["Through its 4 Se, Zn shares corners with 8 Ga. Through its 4 Se, Ga shares corners with 4 Zn and 4 Ga (Ga–Se–Ga 105°).", "The crystal lies 9 meV per atom above another structure of this formula, one from the Materials Project in space group I-4. That structure has a formation energy of −0.772 eV per atom and 24.2 Å³ per atom, and is listed with 7 atoms in its primitive cell. On its own mesh of k-points, that structure's gap is 2.0 eV in r²SCAN. The Materials Project or the COD lists a sample in that space group.", "The relaxed crystal is itself among the listed phases, one built by analogy with a form of ZnGa₂S₄.", "No moments survive from a start with parallel spins.", "The band gap is direct, at Γ."]}, "run_times": {"relaxation_and_ground_state": ["The learned potential PET-MAD, first guess at the structure, which DFT may not use (7 atoms): 12 s on 4 vCPUs (AMD EPYC).", "r²SCAN single point, 2 runs (7 atoms): 9 s (54 k-points, spin-polarised) and 11 s (250 k-points) on 4 vCPUs (AMD EPYC).", "r²SCAN relaxation (7 atoms, 54 k-points, 4 steps): 11 s on 4 vCPUs (Intel Xeon).", "r²SCAN single point with band energies, 2 runs (7 atoms, 54 k-points): 7 s (bands at 10 k-points) and 10 s (bands at 58 k-points) on 4 vCPUs (AMD EPYC).", "Together these used 4.0 vCPU-minutes."]}}